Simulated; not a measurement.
{"property": "XPS core-level shifts at a defect", "host": "zinc-blende GaAs", "formula": "GaAs", "space_group": "F-43m", "defect": "Si on a site of Ga", "symbol": "Si_Ga(+1)", "charge": 1, "series": ["Core-level shifts of the host's atoms around a guest on a site of Ga in zinc-blende GaAs"], "method": "Every value is calculated by DFT, and not measured, in the plane-wave PAW program VASP 6.6.1. The cell has 216 sites, on a lattice from r²SCAN in our DFT code, with one mean-value k-point, a cutoff of 410 eV, a finer grid for the density than usual and the PAW files As_GW, Ga_GW and Si_GW. The Ga that gets a hole has Ga_d_GW instead, whose d shell is in the valence, both with the hole and without, but not in the relaxation or the table of atoms. The start is the lowest state of this charge in an earlier search of many sites, shapes and spins, in r²SCAN and HSE06. Its relaxation is in the meta-GGA r²SCAN, as a closed shell. That state's bonds, charges and core levels are used to choose at most three atoms, within 5.5 Å of the defect. On that structure, r²SCAN, the screened hybrid HSE06 and the GGA PBEsol give each one's binding energy as the difference of two total energies (ΔSCF), without and with a whole core hole. Its electron leaves the cell, the valence electrons relax, and the atoms and the other core electrons are held. The hole has no spin, and there is no spin–orbit coupling. Such an energy holds a constant of the PAW file, so only its shift is given, from a reference in the same supercell. Our own code aligns each cell with the perfect one by its far atoms' core levels, and takes out the potential of a charged defect's images, as Kumagai and Oba's point charges (Phys. Rev. B 89, 195205) in the crystal's calculated static permittivity. Bader charges are from critic2, with the smooth valence density summed in the whole density's basins, so they can differ from all-electron ones. The warm-ups start from neutral atoms' density, which in a charged cell draws a harmless warning from VASP's mixer (BRMIX).", "definitions": "A positive shift is to a higher binding energy. It's that between two peaks of one sample, with one Fermi level, in the limit of few defects. A defect that moves the Fermi level also moves all the peaks together, which isn't counted. A charged defect's own potential is counted, with no screening by free carriers or by a nearby defect of the other sign. The initial-state part is from the Kohn–Sham core level in the ground state, and the screening part is the rest, which is negative where the electrons screen the hole better than at the reference. The final state is the one that an SCF with a closed shell reached, and there are no satellites, widths or intensities. Few atoms lie beside a dilute defect, so a shift doesn't show that its peak could be seen. A small v is a vacancy.", "lab_check": "This method missed its lab check, whose mark was a mean miss of 25%. On 36 shifts of a host's atom with one or two known bonds changed, r²SCAN's mean miss was 0.63 eV, or 56% of the measured shifts' mean size (59% in HSE06 and 52% in PBEsol). Of the 34 that were measured at 0.3 eV or more, it gave 33 the right sign and 1 almost no shift, but it gave the smaller shift of Si–H in silicon the wrong sign. All are lines of O, C, Si, Ge or As, so no metal's line was checked, and none was measured at a lone defect in a bulk crystal. They are of the same bond at a surface, at an interface or in a film, where its strain, screening and charge differ. Our shift was too large in 13 of the 14 where our defect was charged (mostly O–H), and too small in 15 of the 22 where it was neutral. On 6 shifts between two forms of a guest, mostly in heavily doped or implanted samples, r²SCAN's mean miss was 2.55 eV (89%), with every sign right. Most of that miss is from two shifts in SiO₂ between forms of opposite charge, which it made about 2.5 times too large.", "known_error": "In our tests in r²SCAN, a cell about twice as large moved 35 shifts at 16 charged defects by a mean 0.02 eV (1.5% of their mean size) and at most 0.08, and 12 shifts at 6 neutral ones by a mean 0.04 eV (6%) and at most 0.15, at a deep defect in silicon. A cutoff of 600 eV with harder PAW files for the light elements moved 20 shifts by a mean 0.01 eV (0.7%). Like atoms' core levels in the perfect cells differ by up to 0.04 eV, and mostly by under 0.01, so a shift of under 0.1 eV means little. Searching 61 defects again, with three times the random moves, found a lower state at 7 of their 183 stable charges (4%).", "notes": ["Si's own line isn't given, as this defect is the reference for Si's other forms in this crystal.", "With one k-point, atoms that should be alike beside a deep defect in silicon can differ in their places and shifts, and the most shifted of them is the one given. This host's narrow gap probably gives it the same error.", "This PAW file for As freezes the shallow 3d shell that holds the hole, which can put its shifts off, above all beside O or F. "], "lines": [{"line": "As 3d", "atom": "As3", "which": "the As whose bonds the defect changes most, or one of several such, which is on or near a site of its own, 2.4 Å from the nearest part of the defect", "neighbours_in_r²SCAN": "1 Si at 2.39 Å and 3 Ga at 2.49 Å", "against": "the line of As in the perfect crystal", "shift_eV": {"r²SCAN": 0.58, "HSE06": 0.59, "PBEsol": 0.53}, "agreement_between_methods": "The three methods agree on the sign. They span 0.06 eV, or 11% of their mean size.", "parts_in_r²SCAN_eV": {"initial_state": 0.58, "screening": 0.0}, "alignment_and_images_included_in_r²SCAN_eV": 0.17, "reference_sites_in_r²SCAN": [{"neighbours": "4 Ga at 2.45 Å", "Bader_charge_e": -0.67}]}, {"line": "Ga 2p", "atom": "Ga8", "which": "of the Ga at and around the defect, the one with the largest initial-state shift, which is on or near a site of its own, 4.0 Å from the nearest part of the defect", "neighbours_in_r²SCAN": "4 As at 2.44 to 2.49 Å", "against": "the line of Ga in the perfect crystal", "shift_eV": {"r²SCAN": 0.28, "HSE06": 0.28, "PBEsol": 0.26}, "agreement_between_methods": "The three methods agree on the sign. They span 0.02 eV, or 7% of their mean size.", "parts_in_r²SCAN_eV": {"initial_state": 0.28, "screening": 0.0}, "alignment_and_images_included_in_r²SCAN_eV": 0.17, "reference_sites_in_r²SCAN": [{"neighbours": "4 As at 2.45 Å", "Bader_charge_e": 0.67}]}], "structure_in_r²SCAN": {"shape": "One Si lies on a 4-fold site of Ga, with 4 As at 2.39 Å.", "largest_force_eV_per_Å": 0.02, "triplet_above_the_closed_shell_at_this_structure_and_k_point_eV": 1.51, "nearest_and_most_shifted_atoms": {"columns": "atom, x, y and z (Å from the defect's middle), and initial-state shift (eV; As 3d and Ga 2p) from its own site in the perfect crystal, or for one of the defect's own atoms from its reference. The initial-state shifts of Ga are rough here, with the d shell frozen, which has moved them by up to 0.6 eV, or more than their size", "rows": ["Si1 0.000 0.000 0.000 –", "As2 1.381 -1.381 -1.380 +0.58", "As3 1.381 1.380 1.381 +0.58", "As4 -1.380 -1.381 1.381 +0.58", "As5 -1.381 1.381 -1.380 +0.58", "Ga6 2.833 2.833 -0.032 +0.30", "Ga7 2.834 0.032 -2.833 +0.30", "Ga8 -0.032 -2.833 -2.833 +0.30", "Ga9 -2.834 -2.833 -0.031 +0.30", "Ga10 -2.834 0.032 2.833 +0.30", "Ga11 -0.032 2.834 2.834 +0.30", "Ga12 0.031 2.834 -2.834 +0.30", "Ga13 -2.834 -0.031 -2.834 +0.30", "Ga14 -2.834 2.834 0.031 +0.30", "Ga15 2.835 -2.835 0.032 +0.30", "Ga16 2.835 -0.032 2.835 +0.30"]}, "primitive_cell_Å": ["2.8340 -2.8341 0.0000", "-2.8340 0.0000 -2.8340", "2.8340 2.8341 0.0000"], "supercell_matrix": [[3, 6, 3], [3, 0, 3], [3, 0, -3]], "nearest_image_Å": 17}, "run_times": ["r²SCAN relaxation in VASP, with core levels and a triplet's single point (216 atoms): 1,169 s on 16 vCPUs (AMD EPYC).", "r²SCAN relaxation of the perfect cell in VASP, with core levels (216 atoms): 655 s on 16 vCPUs (AMD EPYC).", "r²SCAN single point in VASP, and its Bader charges in critic2, 2 runs (216 atoms): 976 to 1,143 s each on 16 vCPUs (AMD EPYC).", "r²SCAN single points without a core hole and with each, in VASP, from a semilocal warm-up, 4 runs (216 atoms): 730 to 1,392 s each on 16 vCPUs (AMD EPYC).", "HSE06 single point without a core hole, in VASP, from a semilocal warm-up, 4 runs (216 atoms): 1,531 to 2,547 s each on 16 vCPUs (AMD EPYC).", "HSE06 single point with a core hole, in VASP, from a semilocal warm-up, 4 runs (216 atoms): 1,613 to 2,286 s each on 16 vCPUs (AMD EPYC, Intel Xeon).", "PBEsol single points without a core hole and with each, in VASP, from a semilocal warm-up, 4 runs (216 atoms): 564 to 652 s each on 16 vCPUs (AMD EPYC).", "PBEsol single point without a core hole, in VASP, from a semilocal warm-up (216 atoms): 140 s on 16 vCPUs (Intel Xeon)."]}